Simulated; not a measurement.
{"formula": "HfZrNi", "space_group": "Cm", "property": "electric field gradients and quadrupole couplings", "method": {"name": "r²SCAN", "program": "our DFT code", "known_error": "In our tests on 74 crystals, 83 quadrupole couplings of various elements lay typically 10% from the measured ones, and within 25% four times in five, though small ones can be far off."}, "notes": ["The gradients are for atoms at rest. Vzz is the tensor's principal value of largest size. A coupling is the size of eQVzz/h, for the isotope's tabulated quadrupole moment Q (Stone, IAEA, INDC(NDS)-0833, 2021). A site's number counts its element's sites in the structure's order.", "Spin–orbit coupling is left out, which can move the gradients at and beside Hf. In our tests it moved some heavy elements' by next to nothing, and Bi's in Bi₂Se₃ by over half."], "caution": "Some of these results are doubtful; see the notes after them.", "values": {"sites": {"Hf1": {"Vzz_1e21_V_per_m2": -3.43, "asymmetry": 0.22, "Vzz_axis": "at 51° to its shortest bond (to Ni)", "isotope": "177Hf", "quadrupole_coupling_size_MHz": 279, "highest_NQR_line_MHz": 59.6}, "Hf2": {"Vzz_1e21_V_per_m2": 11.6, "asymmetry": 0.42, "Vzz_axis": "along a", "isotope": "177Hf", "quadrupole_coupling_size_MHz": 947, "highest_NQR_line_MHz": 199}, "Zr1": {"Vzz_1e21_V_per_m2": 3.15, "asymmetry": 0.27, "isotope": "91Zr", "quadrupole_coupling_size_MHz": 13.4, "highest_NQR_line_MHz": 3.96}, "Zr2": {"Vzz_1e21_V_per_m2": -5.51, "asymmetry": 0.52, "isotope": "91Zr", "quadrupole_coupling_size_MHz": 23.4, "highest_NQR_line_MHz": 6.71}, "Ni1": {"Vzz_1e21_V_per_m2": 6.64, "asymmetry": 0.44, "isotope": "61Ni", "quadrupole_coupling_size_MHz": 26.0, "highest_NQR_line_MHz": 13.4}, "Ni2": {"Vzz_1e21_V_per_m2": 7.09, "asymmetry": 0.54, "isotope": "61Ni", "quadrupole_coupling_size_MHz": 27.8, "highest_NQR_line_MHz": 14.5}}}, "structure": {"cell": {"a": 10.546, "b": 3.23, "c": 7.842, "beta": 123.94}, "sites": [["Hf", "2a", 0, 0, 0], ["Hf", "2a", 0.4172, 0, 0.2846], ["Zr", "2a", 0.1554, 0, 0.7139], ["Zr", "2a", 0.7397, 0, 0.4229], ["Ni", "2a", 0.4425, 0, 0.7002], ["Ni", "2a", 0.7133, 0, 0.0155]], "relaxed_in": "r²SCAN", "starting_structure": "a calculated one from the Alexandria database"}, "ground_state": {"method": "r²SCAN", "program": "our DFT code", "energy_above_hull_meV_per_atom": 40, "magnetic_order": "none"}, "notes_on_the_results": {"notes": ["The gradient at Ni1 and Ni2 is less sure than the known error says. In our repeats of gradients over 0.3 × 10²¹ V/m² that passed our other checks, our DFT code's and VASP's sizes differed by over a quarter at 17 of 48 sites of Ni and 12 of 44 of Ir, against 4% of all others.", "At Zr1, Zr2, Ni1 and Ni2, a coarser mesh of k-points may change the gradient by up to a quarter, or by 0.04 × 10²¹ V/m² where it is small.", "The remaining notes are on the crystal's structure and ground state.", "Another structure of this formula, one from Alexandria in space group Fmmm, lies 21 meV per atom below the crystal."]}, "run_times": {"this_property": ["Our DFT code, r²SCAN single point with electric field gradients, 2 runs (6 atoms): 82 s (1,701 k-points) and 2.5 min (3,888 k-points) on 16 vCPUs (Intel Xeon)."]}}